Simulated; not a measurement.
{"material": "amorphous Al₇₈Y₂₂ oxide", "nominal_atomic_percent": {"Al": 31.2, "O": 60.0, "Y": 8.8}, "how_its_cells_were_made": "The learned potential PET-MAD-S 1.6 cooled 6 melts of about 100 atoms (starting temperature 3400 to 4100 K) at 76 to 90 K/ps, with its pressure corrected to DFT's, to 45% of their starting temperature, and then to 300 K in a few ps. VASP, in r²SCAN+rVV10 without spin, then relaxed each glass's atoms and volume at 0 K. Springs kept the hot anions from pairing. So fast a quench leaves more disorder than a real glass has, and the composition may really crystallise or unmix.", "cell": "Number 3 of 6. One cell's values scatter about the glass's.", "atoms_in_the_cell": {"Al": 31, "O": 60, "Y": 9}, "structure": {"method": "A learned potential's quench, last relaxed in r²SCAN+rVV10 by our DFT code.", "cubic_cell_side_angstrom": 10.751, "positions_angstrom": {"Al": [[8.17, 9.91, 4.21], [5.49, 10.41, 7.39], [2.35, 9.92, 0.63], [2.45, 2.6, 0.38], [10.58, 8.66, 2.05], [10.08, 1.56, 4.93], [2.52, 9.64, 8.44], [3.09, 8.54, 2.69], [5.14, 3.4, 0.69], [7.3, 2.26, 4.64], [4.03, 10.74, 4.84], [2.24, 8.39, 5.55], [7.28, 5.33, 10.6], [8.35, 8.89, 7.41], [8.86, 10.36, 0.91], [4.34, 0.84, 9.81], [6.39, 7.35, 8.53], [10.71, 6.39, 4.33], [6.77, 9.63, 10.02], [3.99, 4.12, 9.09], [4.45, 2.7, 3.3], [7.68, 2.91, 1.86], [1.54, 5.08, 9.23], [4.9, 2.35, 6.55], [3.57, 6.75, 7.16], [10.41, 2.01, 1.68], [1.78, 0.98, 6.53], [7.97, 5.07, 4.61], [6.52, 4.66, 7.52], [10.62, 9.42, 5.91], [2.98, 5.62, 3.89]], "O": [[2.83, 0.82, 0.08], [4.69, 2.55, 9.84], [2.33, 3.51, 9.54], [1.67, 0.41, 8.16], [6.67, 9.02, 3.43], [4.86, 3.88, 7.5], [1.5, 10.12, 5.81], [9.22, 9.58, 2.71], [5.19, 9.87, 5.8], [8.7, 2.41, 5.67], [5.91, 1.33, 7.61], [10.58, 1.75, 3.35], [7.36, 0.7, 3.91], [3.85, 4.17, 4.0], [3.9, 9.23, 1.29], [6.42, 6.26, 1.07], [8.4, 10.49, 9.77], [7.98, 1.2, 1.28], [0.1, 5.29, 8.27], [7.75, 3.6, 8.07], [7.7, 3.63, 3.57], [3.27, 9.16, 4.29], [6.91, 5.34, 5.99], [9.68, 2.02, 8.84], [6.95, 3.63, 0.24], [0.52, 7.89, 5.19], [2.63, 8.28, 7.32], [5.69, 8.17, 9.9], [8.05, 8.72, 5.69], [3.63, 3.01, 1.59], [5.26, 7.19, 7.18], [9.88, 8.66, 0.43], [10.49, 0.49, 0.74], [1.51, 9.13, 2.06], [10.15, 7.05, 2.72], [3.07, 5.66, 8.43], [5.62, 2.52, 5.0], [7.42, 6.46, 3.74], [4.22, 0.88, 3.37], [8.9, 5.95, 0.18], [4.13, 10.33, 8.56], [4.45, 4.88, 10.64], [1.76, 9.17, 9.93], [8.18, 7.46, 8.39], [6.45, 5.64, 9.02], [9.64, 5.3, 5.13], [6.8, 9.49, 8.08], [5.9, 2.53, 2.15], [9.63, 10.6, 5.15], [3.09, 6.68, 5.43], [0.96, 3.03, 1.07], [7.29, 9.35, 0.93], [5.84, 0.33, 10.47], [1.26, 5.51, 3.55], [3.47, 1.28, 6.08], [1.09, 6.01, 10.65], [9.32, 3.43, 1.49], [0.52, 2.09, 6.16], [10.07, 9.27, 7.61], [3.55, 6.86, 2.67]], "Y": [[7.93, 7.53, 1.99], [7.55, 1.91, 9.44], [9.79, 3.56, 7.27], [10.1, 7.11, 9.55], [4.51, 6.92, 0.55], [6.05, 0.1, 2.14], [6.19, 7.61, 5.06], [10.54, 0.17, 9.31], [0.05, 5.02, 1.54]]}}, "density": {"method": "The volume that VASP's r²SCAN+rVV10 gave after the learned potential's quench.", "known_error": "It was 4% from the measured density (root mean square) in 45 oxide glasses and dense films.", "g_per_cm3": 3.47}, "thermal_conductivity": {"method": "Calculated by the harmonic theory of Allen and Feldman, in r²SCAN+rVV10 without spin, by our plane-wave PAW DFT code. That relaxed the cell's atoms again at its volume, to 0.003 eV/Å, and found its force constants by perturbation theory, at 500 eV and Γ. They were interpolated to 4×4×4 wavevectors, with the long-ranged forces of the Born charges. A mode's diffusivity sums its couplings to the others by the heat flux, and we gave that sum's delta function a Gaussian's standard deviation of 1.4 meV, which is four spacings of the lower half of the modes. The modes have Bose–Einstein statistics, and the structure is frozen at every temperature. Anharmonicity, the long free paths of sound waves, any electrons' heat and a film's interfaces are left out.", "known_error": "It usually reads low, and it failed its check on films. For about 55 bulk oxide glasses at room temperature, it gave a median 0.8 of the measured value, and 0.65 to 1.1 for eight in ten. About a quarter of those were measured as diffusivities, which we multiplied by our own heat capacities. For 19 oxide and nitride films the median was 0.8 too, but that range was 0.5 to 1.6, and it predicted the changes between one laboratory's films no better than assuming none. In–Zn and In–Ga–Zn oxides read 0.45 to 0.75, and no oxide of Hf or Zr could be checked. Other temperatures are nearly unchecked, and the cold values can be much lower still, as Si₃N₄'s was at 100 K.", "at_300_k_w_per_m_k": 1.08, "along_x_y_and_z_at_300_k_w_per_m_k": [1.08, 1.07, 1.1], "by_temperature_w_per_m_k": {"100 K": 0.457, "150 K": 0.69, "200 K": 0.863, "250 K": 0.99, "300 K": 1.08, "400 K": 1.2, "500 K": 1.27, "600 K": 1.31}}, "dielectric_response": {"method": "Perturbation theory in r²SCAN+rVV10 by our DFT code, on a shifted 2×2×2 mesh, with the ions' part from the harmonic modes at Γ. One soft mode can dominate that part in a cell.", "known_error": "These weren't themselves checked against measurements. In 356 oxide cells both constants were a median 2% above those of a method in VASP, whose static constant erred by about 25% against measured oxides. That one was 1.6 to 1.8 times too high for five of nine films with much La or Zr, and only 0.4 to 0.6 of the four highest measured constants, those of Nb₂O₅, SrTa₂O₆, LaLuO₃ and a bismuth borate.", "electronic_dielectric_constant": 2.93, "static_dielectric_constant": 8.66, "mean_born_charges_e": {"Al": 2.68, "O": -1.92, "Y": 3.54}}, "run_times": ["r²SCAN+rVV10 relaxation, perturbation theory with a field and Allen–Feldman sums in our DFT code (100 atoms): 358 s on 16 vCPUs (AMD EPYC)."]}